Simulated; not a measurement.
{"formula": "Rh2ZrGe", "space_group": "Cmcm", "property": "relaxed structure and formation energy", "method": {"name": "r²SCAN", "program": "dft", "known_error": "On alloys and other crystals with few anions or none in our tests, it missed measured formation enthalpies by 0.05 eV per atom and volumes by 1.5% on average. Its competing phases and elements may have used any of our builds. Put on one zero, their energies agreed within 0.13 meV per atom in nine of ten, but about one magnetic run in fifty ended in another state."}, "notes": ["A learned potential took the relaxation's first steps, and DFT finished it. No distortion of lower symmetry was looked for, except any that an order of spins or orbitals brings, so the crystal may be unstable against one.", "The hull is built from a list of measured and predicted phases of these elements, in the same method. Most of those were relaxed by a learned potential and then loosely by DFT, which in a few left the potential's cell as it was.", "In our tests the cohesive energies of 22 transition metals missed by 0.4 eV per atom on average, and a compound carries its elements' errors in proportion.", "The states at the Fermi level are averaged over about 0.1 eV.", "The formation energy is relative to fcc Rh, ω-Zr (lower in r²SCAN than its usual form) and diamond Ge."], "values": {"formation_energy_eV_per_atom": -0.853, "energy_above_hull_meV_per_atom": 65, "cohesive_energy_eV_per_atom": 5.97, "band_gap_eV": 0.0, "states_at_fermi_level_per_eV_per_atom": 0.51, "unenhanced_sommerfeld_coefficient_mJ_per_K2_per_mol_of_atoms": 1.21, "density_g_per_cm3": 9.58, "volume_Å3_per_atom": 16.01, "magnetic_order": "none", "dimensions_of_bonding": 3, "is_polar": false, "nearest_neighbours_Å": {"Rh–Ge": 2.51, "Rh–Zr": 2.85}, "neighbours": {"Rh": "3 Ge (2 at 2.51 and 1 at 2.52 Å), 4 Rh (1 at 2.83, 1 at 2.86 and 2 at 3.08 Å) and 4 Zr (2 at 2.85 and 2 at 2.92 Å)", "Zr": "8 Rh (4 at 2.85 and 4 at 2.92 Å), 3 Ge (2 at 2.88 and 1 at 2.89 Å) and 4 Zr (2 at 3.45 and 2 at 3.66 Å)", "Ge": "6 Rh (4 at 2.51 and 2 at 2.52 Å) and 3 Zr (2 at 2.88 and 1 at 2.89 Å)"}, "shortest_distances_of_other_pairs_Å": {"Ge–Ge": 3.45}, "lowest_mixture_of_other_formulas": [{"formula": "Zr4Rh7Ge6", "space_group": "Im-3m", "share_of_atoms": 0.472, "formation_energy_eV_per_atom": -0.913, "structure_is_by_analogy": true}, {"formula": "Zr2Rh5Ge", "space_group": "Pbam", "share_of_atoms": 0.444, "formation_energy_eV_per_atom": -0.906, "structure_is_from": "Alexandria"}, {"formula": "ZrRhGe", "space_group": "Pnma", "share_of_atoms": 0.083, "formation_energy_eV_per_atom": -1.005, "structure_is_from": "the Materials Project"}], "energy_above_that_mixture_meV_per_atom": 65}, "structure": {"cell": {"a": 3.455, "b": 10.387, "c": 7.14}, "sites": [["Rh", "8f", 0, 0.132, 0.0499], ["Zr", "4c", 0, 0.4621, 0.25], ["Ge", "4c", 0, 0.7399, 0.25]], "relaxed_in": "r²SCAN", "before_relaxation": {"source": "a calculated one from the Open Quantum Materials Database", "space_group": "Cmcm", "cell": {"a": 3.525, "b": 10.351, "c": 7.178}, "sites": [["Rh", "8f", 0, 0.1322, 0.0498], ["Zr", "4c", 0, 0.4589, 0.25], ["Ge", "4c", 0, 0.7382, 0.25]]}}, "notes_on_the_results": {"notes": ["Another structure of this formula, one built by analogy with a form of Rh₂ZrSn, in space group Fm-3m, lies 130 meV per atom above the crystal.", "No lower state came from starting with parallel spins."]}, "run_times": {"relaxation_and_ground_state": ["The learned potential PET-MAD, first guess at the structure, which DFT may not use (8 atoms): 8 s on 4 vCPUs (AMD EPYC).", "r²SCAN single point, 5 runs (8 atoms): from 9 s (240 k-points, light settings) to 17 s (750 k-points) on 4 vCPUs (AMD EPYC), summing to 64 s.", "r²SCAN relaxation, 2 runs (8 atoms): 7 s (288 k-points, 7 steps) and 16 s (750 k-points, 6 steps) on 16 vCPUs (AMD EPYC).", "r²SCAN single point with band energies (8 atoms, 400 k-points, bands at 301 k-points): 10 s on 16 vCPUs (AMD EPYC).", "Together these used 14 vCPU-minutes."]}}